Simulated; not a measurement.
{"formula": "BaLaFeTiO6", "space_group": "F-43m", "property": "altermagnetism and spin splitting", "method": {"name": "r²SCAN+U (U = 2.5 eV on Fe and 1.4 eV on Ti)", "program": "dft", "known_error": "Its classing of a given order agreed with a second analysis for all 137 antiferromagnets in our tests, so it is as sure as the calculated order and structure."}, "notes": ["In the calculated order, spins are opposed in half of the Fe–Fe pairs at 5.61 Å and in all at 7.93 Å. The real crystal's pattern can be another.", "The remaining notes are on the crystal's structure and ground state.", "In our tests on oxides, the gap in r²SCAN with a U missed measured ones by 0.5 eV on average, and was about as often too wide as too narrow.", "r²SCAN+U can choose the wrong magnetic order, or give one to a crystal that really has none."], "structure": {"cell": {"a": 7.931}, "sites": [["Ba", "4a", 0, 0, 0], ["La", "4b", 0.5, 0.5, 0.5], ["Fe", "4c", 0.25, 0.25, 0.25], ["Ti", "4d", 0.75, 0.75, 0.75], ["O", "24g", 0.5034, 0.25, 0.25]], "relaxed_in": "r²SCAN+U (U = 2.5 eV on Fe and 1.4 eV on Ti)", "starting_structure": "a calculated one from the Materials Project"}, "values": {"is_altermagnet": false, "largest_spin_moment_within_a_sphere_μB": 3.99}, "ground_state": {"method": "r²SCAN+U", "program": "dft", "energy_above_hull_meV_per_atom": 51, "magnetic_order": "antiferromagnetic"}, "notes_on_the_results": {"notes": ["It isn't an altermagnet, since a translation takes one spin's atoms to the other's, which makes the two spins' bands the same at every k-point. None of the orders that were searched is one."]}}